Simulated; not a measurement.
{"formula": "Na2Ba2B10O17(OH)2", "space_group": "C2", "property": "lattice thermal conductivity", "of": {"temperature_K": 600}, "method": {"name": "the phonons' Boltzmann equation with three-phonon, four-phonon and isotope scattering, and wave-like tunnelling between branches, on forces from r²SCAN", "program": "The DFT code, phono3py 4.13 and FourPhonon 1.3, with our own scripts for the force constants", "known_error": "In our test of r²SCAN near 300 K on 7 crystals with such strongly damped phonons, it was typically a factor of 1.4 from the measured value, and mostly too low. None of those was a metal or a magnet, or held hydrogen."}, "notes": ["The conductivity is a mean over directions, for the perfect lattice as it is at 0 K, whether or not that survives to this temperature.", "The force constants were fitted to the forces in 142 randomly displaced supercells, with Born charges found by perturbation theory with r²SCAN.", "The strongest bonds set the cubic forces' share, which says little of a loosely held atom.", "The carriers' medians are weighted by the heat that each mode carries, and that of the free path needn't be the product of the other two. These medians follow whichever modes still carry the heat, so more scattering can raise them.", "Branches are counted from the lowest at each wavevector.", "The phonons' mesh has 150 wavevectors, and a listed mode's share of the heat is that of all its equivalent wavevectors together. The modes nearest Γ also stand for the longer waves that the mesh misses, so their shares, and those of the lowest frequencies, depend on the mesh. The four-phonon rates are sampled at random, so the lifetime and share of a mode that is scattered mostly that way can be far off.", "Tunnelling between branches is in the conductivity, and is left out of the shares of the heat and of the medians.", "Hydrogen's zero-point motion is large, and its effect on the force constants is left out. In our test, r²SCAN gave LiH 1.5 times its measured conductivity, and NaH 3 times a pressed pellet's.", "An element's sites are numbered in the order in which the structure lists them.", "Wavevectors q are in the reciprocal axes of the conventional cell.", "The remaining notes are on the crystal's structure and ground state.", "The gap in r²SCAN is typically 20 to 30% too narrow, by our tests."], "caution": "Some of these results are doubtful; see the notes after them.", "values": {"conductivity_W_per_m_K": 1.6, "conductivity_by_axis_W_per_m_K": {"a": 2.0, "b": 1.8, "c": 1.2}, "isotopically_pure_conductivity_W_per_m_K": 1.6, "conductivity_in_100_nm_grains_W_per_m_K": 1.6, "conductivity_by_axis_within_one_100_nm_grain_W_per_m_K": {"a": 1.9, "b": 1.6, "c": 1.1}, "frequency_below_which_heat_is_carried_in_100_nm_grains_cm-1": {"50%": 69, "90%": 574}, "percent_of_heat_by_the_lowest_three_branches_in_100_nm_grains": 57, "lattice_thermal_diffusivity_mm2_per_s": 0.51, "isochoric_heat_capacity_MJ_per_m3_K": 3.22, "heat_carriers": {"median_free_path_nm": 7.2, "median_speed_km_per_s": 3.1, "median_lifetime_ps": 2.2, "percent_of_heat_capacity_that_carries_half_the_heat": 0.43}, "frequency_below_which_heat_is_carried_cm-1": {"50%": 67, "90%": 553}, "percent_of_heat_by_frequency_cm-1": {"0 to 100": 70, "100 to 200": 6, "200 to 300": 7, "300 to 400": 3, "400 to 500": 3, "500 to 600": 4, "600 to 700": 3, "over 700": 5}, "percent_of_heat_by_branch": {"1": 18, "2": 28, "3": 16, "4": 6, "5": 2, "6": 0, "7 to 105": 30}, "modes_that_carry_the_most_heat": [{"branch": 3, "at": "q = (0, 1/5, 0)", "equivalent_wavevectors": 2, "frequency_cm-1": 69, "speed_km_per_s": 5.6, "lifetime_ps": 4.4, "percent_of_heat": 6.0}, {"branch": 2, "at": "q = (0, 1/5, 0)", "equivalent_wavevectors": 2, "frequency_cm-1": 42, "speed_km_per_s": 4.0, "lifetime_ps": 6.7, "percent_of_heat": 4.6}, {"branch": 2, "at": "q = (1/3, 0, 0)", "equivalent_wavevectors": 2, "frequency_cm-1": 39, "speed_km_per_s": 3.7, "lifetime_ps": 7.5, "percent_of_heat": 4.2}, {"branch": 2, "at": "q = (0, 0, 1/5)", "equivalent_wavevectors": 2, "frequency_cm-1": 29, "speed_km_per_s": 3.8, "lifetime_ps": 11, "percent_of_heat": 4.2}, {"branch": 3, "at": "q = (1/3, 0, 0)", "equivalent_wavevectors": 2, "frequency_cm-1": 65, "speed_km_per_s": 5.8, "lifetime_ps": 2.6, "percent_of_heat": 3.5}, {"branch": 3, "at": "q = (0, 0, 1/5)", "equivalent_wavevectors": 2, "frequency_cm-1": 45, "speed_km_per_s": 5.8, "lifetime_ps": 3.9, "percent_of_heat": 3.5}, {"branch": 1, "at": "q = (1/3, 0, 0)", "equivalent_wavevectors": 2, "frequency_cm-1": 39, "speed_km_per_s": 3.7, "lifetime_ps": 5.6, "percent_of_heat": 3.1}, {"branch": 2, "at": "q = (0, 1/5, 1/5)", "equivalent_wavevectors": 4, "frequency_cm-1": 50, "speed_km_per_s": 3.6, "lifetime_ps": 3.3, "percent_of_heat": 2.9}], "heat_capacity_weighted_anharmonic_linewidth_percent_of_frequency": 6.4, "that_linewidth_without_four_phonon_scattering_percent": 3.3, "cubic_forces_at_classical_thermal_displacements_percent_of_harmonic": 17, "four_phonon_percent_of_heat_carrying_phonons_scattering": 28, "tunnelling_percent_of_conductivity": 53}, "structure": {"cell": {"a": 11.452, "b": 6.678, "c": 9.339, "beta": 93.68}, "sites": [["Na", "2a", 0, -0.0026, 0], ["Na", "2a", 0, 0.4821, 0], ["Ba", "4c", 0.1685, 0.1899, 0.3934], ["H", "4c", 0.2119, 0.8559, 0.828], ["B", "4c", 0.0325, 0.5194, 0.6735], ["B", "4c", 0.0521, 0.8854, 0.6365], ["B", "4c", 0.1173, 0.7515, 0.23], ["B", "4c", 0.1637, 0.2086, 0.7245], ["B", "4c", 0.2485, 0.2507, 0.9721], ["O", "2b", 0, 0.9582, 0.5], ["O", "4c", 0.0295, 0.9024, 0.2491], ["O", "4c", 0.066, 0.3236, 0.6517], ["O", "4c", 0.069, 0.5475, 0.2591], ["O", "4c", 0.0942, 0.6741, 0.6232], ["O", "4c", 0.1404, 0.7506, 0.0718], ["O", "4c", 0.1501, 0.2236, 0.8834], ["O", "4c", 0.1588, 0.001, 0.6759], ["O", "4c", 0.2257, 0.7962, 0.3131], ["O", "4c", 0.2285, 0.2788, 0.1146]], "relaxed_in": "r²SCAN", "starting_structure": "a measured one from the Crystallography Open Database"}, "ground_state": {"method": "r²SCAN", "program": "dft", "energy_above_hull_meV_per_atom": 0, "magnetic_order": "none"}, "notes_on_the_results": {"notes": ["The conductivity would be 23% higher without four-phonon scattering, and unchanged in the relaxation-time approximation.", "Our own correction for the longest sound waves, which phono3py's mesh samples poorly, gives 9% of the conductivity.", "The grains' walls are taken to scatter every phonon. The conductivity in grains includes 0.87 W/(m K) of tunnelling, which was calculated again with the walls' scattering added to the modes' widths. The values by axis within one grain include tunnelling.", "Tunnelling isn't calculated again for the mean values without four-phonon scattering and with one isotope of each element, but is held at 0.87 W/(m K).", "By the fitted force constants, the lowest optical mode at Γ is 57 cm⁻¹, with 56% of its kinetic energy on O (15% on O10), 23% on Ba and 11% on B; and the lowest mode of the waves that double the cell, at q = (0, 0, 1/2), is 21 cm⁻¹, moving the atoms mostly along b, with 43% of its kinetic energy on O, 42% on Ba and 12% on B. Under 40 cm⁻¹ the fit can be off by tens of cm⁻¹, and can hide a weak instability. A mode can be low because its atoms are heavy, so these shares needn't show which atom is held most loosely.", "At 600 K its phonons are strongly damped. Heat then also shifts their frequencies, which is left out, and can change the value by a third or more.", "In its harmonic spectrum, by frozen waves, a mode at Γ or on the zone's boundary is too soft, beside the calculation's noise, to be sure of its frequency or that it's real."]}, "run_times": {"this_property": ["Drawing of randomly displaced supercells: 8 s on 4 vCPUs (AMD EPYC).", "r²SCAN single point, 144 runs: from 6 s (105 atoms, 4 k-points) to 64 s (175 atoms, 6 k-points) on 16 vCPUs, summing to 48 min.", "r²SCAN single point, 2 runs (105 atoms, 2 k-points): 20 to 22 s each on 4 vCPUs (Intel Xeon).", "r²SCAN DFPT permittivity and Born charges with their ground state (35 atoms, 30 k-points, further k-points of its own for the field's response): 26 s on 16 vCPUs (Intel Xeon).", "phono3py and FourPhonon, phonon Boltzmann transport with three-phonon scattering and randomly sampled four-phonon processes, after a fit of force constants to given forces (35 atoms, 150 three-phonon q-points): 40 min on 32 vCPUs (AMD EPYC).", "Together these used 34 vCPU-hours."]}}